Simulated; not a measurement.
{"formula": "CaLaPtCu", "space_group": "Amm2", "property": "orbital make-up of the electronic states", "method": {"name": "r²SCAN, with Löwdin's projections of the states", "program": "our DFT code", "known_error": "In our tests on 61 crystals, our DFT code and VASP agreed within 0.05 eV on a centre and 1 point on a share nine times in ten, but another choice of orbitals often changes a share by 10 to 60% of itself, and typically moves a centre by 0.1 eV, or by 0.3 for an early metal's d and 0.7 for a metal's p."}, "notes": ["Our DFT code projects the states on free atoms' orbitals, made orthogonal by Löwdin's method, and our own script averages over energy, so counts and shares are approximate.", "A shell's centre is the mean energy of the middle 80% of its filled states, over all its element's atoms, and its marks are the means around their 10% and 90% points. Its count includes its share of the bonds, so a formally empty shell has one too.", "Energies are from the Fermi level, and states are counted down to −12 eV, or −17 for La 5d. A shell may have gaps between its marks, so its centre is a mean and needn't be a level. Weight in a distant band can pull a mark far out, and the centre too.", "Densities of states are of both spins, and are converged to about 5%, except beside narrow peaks and in dips. Those at the Fermi level are averaged over about 0.1 eV, so beside a steep edge they take in its tail.", "The rest of the states lies in shells that aren't named, such as most elements' outer s, or in no orbital, as between the atoms. Most metals' empty p shells aren't projected on, so their neighbours' counts and shares take in part of that weight.", "The empty d shell of Ca is projected on for the shares, and not for the counts.", "The d shells of Ca and La are wide enough to take in part of the neighbours' states, so their weight in the filled states and at the Fermi level can be too high.", "The f shell of La is empty in the free atom, so its count is mixed in from other states, and its weight in the filled states and at the Fermi level depends much on the projection.", "These states are calculated without spin–orbit coupling, which would split Pt 5d."], "values": {"filled_shells": {"La 5d": {"electrons_per_atom": 2.3, "centre_eV": -2.43, "lower_mark_eV": -4.6, "upper_mark_eV": -0.2}, "La 4f": {"electrons_per_atom": 0.2, "centre_eV": -2.22, "lower_mark_eV": -4.1, "upper_mark_eV": -0.2}, "Pt 5d": {"electrons_per_atom": 9.1, "centre_eV": -3.44, "lower_mark_eV": -4.2, "upper_mark_eV": -2.3}, "Cu 3d": {"electrons_per_atom": 9.8, "centre_eV": -2.99, "lower_mark_eV": -3.9, "upper_mark_eV": -2.4}}, "states_at_the_fermi_level_per_eV_per_atom": 0.69, "mean_states_per_eV_per_atom_in_ranges_from_the_fermi_level": {"−1.5 to 0 eV": 0.35, "−0.3 to 0 eV": 0.66, "0 to 0.3 eV": 0.66, "0 to 1.5 eV": 0.88}, "shares_at_the_fermi_level_percent": {"La 5d": 41, "Ca 3d": 17, "Pt 5d": 5, "La 4f": 4, "Cu 3d": 2, "the rest": 31}, "states_at_the_fermi_level_per_eV_per_atom_of_its_element": {"Ca 3d": 0.46, "La 5d": 1.13, "La 4f": 0.11, "Pt 5d": 0.13, "Cu 3d": 0.064}}, "structure": {"cell": {"a": 4.319, "b": 4.079, "c": 11.018}, "sites": [["Ca", "2a", 0, 0, 0], ["La", "2b", 0.5, 0, 0.2771], ["Pt", "2a", 0, 0, 0.715], ["Cu", "2b", 0.5, 0, 0.5708]], "relaxed_in": "r²SCAN", "starting_structure": "a calculated one from the Alexandria database"}, "ground_state": {"method": "r²SCAN", "program": "our DFT code", "energy_above_hull_meV_per_atom": 18, "magnetic_order": "none"}, "notes_on_the_results": {"notes": ["Within 1.5 eV of the Fermi level the density of states, per eV and atom and averaged over about 0.1 eV, is highest (1.14) at +1.10 eV. Within 1.5 eV of the Fermi level it is lowest (0.094) at −1.30 eV."]}, "run_times": {"this_property": ["Our DFT code, r²SCAN single point with density of states, 2 runs (4 atoms, 648 k-points, 4,335-point k-mesh for the density of states): 22 to 28 s each on 16 vCPUs (AMD EPYC).", "Of these, the runs added for the analysis of the shells (methods run: r²SCAN) used 5.9 vCPU-minutes.", "Of these, the runs added for the analysis of the Fermi level (methods run: r²SCAN) used 7.5 vCPU-minutes.", "A calculation may also rest on runs that weren't added for it."]}}